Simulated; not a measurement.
{"material": "amorphous SiO₂/largely crystalline HfO₂ with an oxide layer of Mg, at 10.9×10¹⁴ cations/cm²", "family": "thinner and thicker dipole layers between amorphous silica and largely crystalline hafnia", "design": {"dopant": "Mg", "codopant": null, "share": 50, "cations": 12}, "added_cations_1e14_per_cm2": {"Mg": 10.88}, "method": "Learned potentials made this structure. NEP89 quenched the two films, and PET-MAD relaxed them, and then, with every mass set to 25 u, melted the middle of the stack at 5000 K, held it at 3200 K for 4.5 ps, cooled it to 1400 K in 9 ps and then to 100 K, and relaxed it. r²SCAN at 500 eV (PAW, Γ point, dipole correction) then relaxed it for up to 12 steps, towards 0.12 eV/Å. Atoms tagged 0 stayed where the potentials put them, and those tagged 2 moved as one body. The undoped stacks' and crystalline oxides' values were calculated beforehand in the DFT code, with the same PAW files. A threshold shift is the vacuum step of a blank, which is the same stack with a layer of HfO₂, less this stack's. The blank's layer has as many cations as this one. What HSE06 adds to the blank is taken from a blank with eight. No cell was tested for whether bonds still join the silica to the hafnia.", "check_against_measurements": "At this dose the method failed its check. With La, Al and Y, mean shifts from the blank were 0.37 V off, where predicting no shift gives 0.29, though the three came out in the measured order. From the stack with no layer, which wasn't the check's zero, they were 0.20 V off. The measured values were interpolated or scaled from other doses, and the other elements and quantities are unchecked at this one. Measured with Mg alone, in other stacks: −0.2 V (Ritzenthaler et al., ICICDT 2015) and −0.5 V (Sato et al., VLSI Symposium 2008), both at unknown doses.", "limits": "There is no silicon channel, gate metal or fixed charge, and the layer was put at the interface by hand. The potentials have no explicit long-range electrostatics. PET-MAD's energies favour large dipoles more than r²SCAN's do, so it probably exaggerates differences between layers. The slab's free faces can set its gap. The melt's height is fixed by an assumed volume for each oxide, which the added thickness mostly repeats.", "note": "This is one small glass. Its step scatters from glass to glass by 0.6 to 1.2 V, depending on the layer, so only the mean of many is a prediction. A state's shares are as the DFT code divides it among the atoms, and another division would give other shares.", "zero_of_the_shifts": "The blank only adds HfO₂ to HfO₂, which should shift nothing, yet its vacuum step lies 0.41 ± 0.05 V from that of the stack with no layer, for an unknown cause. So the zero of these shifts is unsure by about that much, and those from the blank were mostly more negative than the measured ones.", "threshold_shift_of_all_cells_V": {"mean": -0.498, "standard_error": 0.091, "cells": 128, "mean_from_the_stack_with_no_layer": -0.088}, "r2SCAN": {"vacuum_step_hafnia_less_silica_eV": -1.21, "slab_gap_eV": 3.84, "highest_filled_state_shares": {"Si": 0.01, "O": 0.93, "Hf": 0.01, "Mg": 0.05}, "lowest_empty_state_shares": {"Si": 0.0, "O": 0.4, "Hf": 0.6, "Mg": 0.0}, "threshold_shift_V": -0.313, "largest_force_left_eV_per_angstrom": 0.053, "dopants": {"Mg": {"effective_coordination_number": 4.39, "oxygen_bond_angstrom": 2.032, "share_of_its_oxygens_on_Si": 0.41, "share_of_its_oxygens_on_Hf": 0.69}}, "Si_O_Si_bridges": 43, "oxygens_on_one_Si": 11, "O_O_bonds": 0}, "structure_from_the_learned_potentials": {"cell_angstrom": [10.5, 10.5, 29.0], "elements": "Si O O O O O O O O O Si Si O Si O O O O O Si O O Si Si Si O O Si O O O O O Si Si Si Si O O O Si O Si O O Si O Si O O O O O O O Si Si O O Si O Si Si O O Si O O O O O Si Hf Hf O Hf Hf O O O Hf O Hf O O O O O O O O O O O Hf Hf O O O O O O O O O O O Hf O O O Hf O Hf Hf O Hf O O Hf O Hf Hf O O Hf O O Hf O O Hf Hf O Hf O O O Hf O Hf O O Hf O Mg Mg O Mg O Mg O Mg O O O Mg Mg Mg O Mg O Mg O O Mg Mg O", "tags": "010010000000111110100001100110100011110101010110101010110010011000011110111212122212222222211122112221121221121212111212122211122111212111121221111111111111111111111111", "positions_angstrom": [[1.001, 0.464, 6.431], [0.656, 9.282, 10.32], [0.733, 9.462, 5.804], [10.414, 1.648, 6.089], [1.455, 10.11, 12.827], [9.079, 9.995, 8.768], [3.467, 5.588, 7.643], [7.79, 6.24, 5.443], [2.524, 7.428, 5.818], [0.857, 7.606, 7.756], [3.625, 1.691, 6.894], [9.263, 5.832, 6.025], [9.258, 1.274, 12.742], [2.607, 0.16, 13.842], [5.494, 2.76, 12.573], [5.109, 6.235, 14.151], [7.117, 5.601, 12.551], [1.061, 4.887, 7.992], [9.647, 9.063, 12.673], [0.24, 6.236, 8.385], [2.949, 3.075, 7.381], [9.174, 3.035, 8.122], [0.988, 7.881, 6.153], [8.31, 4.923, 11.684], [1.828, 3.719, 11.232], [4.939, 6.402, 5.494], [7.831, 2.153, 6.065], [9.482, 2.18, 11.353], [0.258, 6.352, 9.967], [4.55, 7.909, 7.575], [4.631, 1.573, 10.453], [6.599, 3.22, 8.122], [0.977, 0.293, 8.037], [2.572, 4.368, 8.255], [4.788, 5.695, 15.664], [0.039, 10.451, 9.349], [0.6, 6.253, 11.514], [7.344, 9.114, 10.657], [10.41, 6.859, 5.433], [5.818, 8.41, 12.515], [3.802, 6.824, 6.61], [8.143, 2.244, 10.261], [9.294, 2.764, 6.499], [8.035, 4.777, 10.05], [5.089, 1.95, 6.227], [5.803, 8.491, 10.925], [2.614, 4.028, 9.83], [7.906, 3.385, 9.1], [0.293, 3.275, 11.218], [3.947, 0.714, 8.128], [3.899, 0.641, 12.907], [9.305, 6.053, 7.65], [10.364, 1.127, 10.386], [6.349, 5.993, 7.605], [1.198, 7.59, 12.141], [4.258, 1.966, 11.969], [7.565, 9.588, 9.099], [6.233, 4.165, 5.668], [9.667, 5.826, 12.201], [6.339, 5.727, 5.998], [6.504, 0.295, 8.873], [4.943, 0.408, 9.377], [0.541, 9.077, 11.939], [2.498, 0.951, 5.983], [7.126, 8.416, 8.08], [6.422, 2.822, 6.535], [9.533, 4.225, 5.773], [8.569, 3.468, 12.291], [5.699, 7.189, 9.933], [2.858, 2.792, 12.052], [4.72, 9.528, 10.243], [5.906, 7.376, 8.31], [6.888, 0.55, 18.02], [3.548, 0.356, 18.249], [1.903, 1.366, 17.579], [8.775, 7.078, 23.138], [5.4, 8.285, 19.456], [1.771, 8.332, 21.554], [6.909, 4.302, 19.916], [1.774, 0.357, 21.749], [3.524, 9.744, 22.038], [5.274, 8.332, 21.556], [1.518, 2.778, 19.401], [0.027, 5.928, 23.562], [3.524, 3.121, 23.509], [8.774, 5.605, 21.752], [0.024, 8.368, 23.511], [5.272, 3.082, 21.552], [7.02, 3.12, 23.508], [7.023, 8.37, 23.513], [3.525, 0.681, 23.562], [0.15, 3.88, 15.166], [3.453, 4.285, 19.929], [5.292, 9.618, 17.913], [3.524, 4.493, 22.038], [0.024, 9.743, 22.04], [6.306, 6.045, 16.276], [7.914, 8.31, 14.733], [0.025, 3.12, 23.507], [7.023, 0.681, 23.567], [1.774, 3.083, 21.553], [7.04, 9.592, 19.909], [0.077, 4.232, 19.91], [3.525, 5.93, 23.565], [5.12, 4.387, 17.929], [8.773, 8.332, 21.556], [5.276, 0.357, 21.748], [7.18, 6.54, 14.408], [1.76, 3.98, 17.735], [5.273, 5.607, 21.749], [10.034, 1.667, 16.178], [7.024, 9.743, 22.042], [7.008, 7.165, 19.068], [1.776, 7.077, 23.136], [5.264, 3.021, 19.459], [3.347, 9.486, 14.711], [0.083, 0.326, 17.529], [8.773, 0.356, 21.753], [3.834, 7.058, 19.259], [5.275, 1.828, 23.136], [9.452, 7.252, 17.821], [8.774, 1.828, 23.138], [5.274, 7.078, 23.138], [7.022, 5.931, 23.562], [3.536, 9.551, 19.9], [8.83, 3.413, 15.946], [7.478, 1.958, 16.763], [0.025, 0.68, 23.563], [1.775, 1.83, 23.136], [1.475, 6.487, 18.597], [0.104, 9.18, 19.738], [1.933, 8.206, 19.416], [7.023, 4.494, 22.037], [6.942, 1.786, 19.495], [0.025, 4.494, 22.037], [3.425, 1.759, 19.655], [2.108, 9.26, 17.677], [5.02, 1.655, 17.62], [8.676, 8.433, 19.326], [1.777, 5.608, 21.746], [9.609, 7.856, 15.892], [3.52, 8.371, 23.508], [8.773, 3.082, 21.554], [3.207, 5.374, 18.256], [4.489, 4.124, 15.332], [7.345, 2.091, 13.253], [5.776, 2.958, 16.255], [8.729, 4.329, 17.719], [8.69, 3.071, 19.556], [10.496, 9.647, 15.791], [5.161, 9.784, 13.762], [0.812, 7.083, 15.269], [1.431, 2.686, 16.025], [1.828, 1.291, 14.648], [6.72, 0.341, 13.759], [10.315, 1.691, 19.082], [7.842, 9.543, 12.903], [2.383, 8.128, 15.89], [0.143, 5.526, 14.262], [8.664, 9.924, 17.899], [5.554, 4.356, 13.541], [8.893, 5.895, 15.166], [10.392, 0.548, 14.239], [1.707, 5.169, 12.012], [3.588, 6.466, 16.444], [6.971, 5.385, 18.192], [10.393, 5.368, 18.273], [7.159, 3.582, 14.755]]}, "structure_after_r2SCAN": {"cell_angstrom": [10.5, 10.5, 29.0], "elements": "Si O O O O O O O O O Si Si O Si O O O O O Si O O Si Si Si O O Si O O O O O Si Si Si Si O O O Si O Si O O Si O Si O O O O O O O Si Si O O Si O Si Si O O Si O O O O O Si Hf Hf O Hf Hf O O O Hf O Hf O O O O O O O O O O O Hf Hf O O O O O O O O O O O Hf O O O Hf O Hf Hf O Hf O O Hf O Hf Hf O O Hf O O Hf O O Hf Hf O Hf O O O Hf O Hf O O Hf O Mg Mg O Mg O Mg O Mg O O O Mg Mg Mg O Mg O Mg O O Mg Mg O", "tags": "010010000000111110100001100110100011110101010110101010110010011000011110111212122212222222211122112221121221121212111212122211122111212111121221111111111111111111111111", "positions_angstrom": [[1.001, 0.464, 6.431], [0.63, 9.316, 10.322], [0.733, 9.462, 5.804], [10.414, 1.648, 6.089], [1.307, 10.207, 12.787], [9.079, 9.995, 8.768], [3.467, 5.588, 7.643], [7.79, 6.24, 5.443], [2.524, 7.428, 5.818], [0.857, 7.606, 7.756], [3.625, 1.691, 6.894], [9.263, 5.832, 6.025], [9.136, 1.288, 12.625], [2.496, 0.31, 13.729], [5.305, 2.972, 12.346], [4.764, 6.42, 13.728], [7.013, 5.74, 12.325], [1.061, 4.887, 7.992], [9.535, 8.996, 12.599], [0.24, 6.236, 8.385], [2.949, 3.075, 7.381], [9.174, 3.035, 8.122], [0.988, 7.881, 6.153], [8.267, 5.014, 11.606], [1.746, 3.762, 11.162], [4.939, 6.402, 5.494], [7.831, 2.153, 6.065], [9.431, 2.237, 11.283], [0.254, 6.421, 9.948], [4.55, 7.909, 7.575], [4.578, 1.597, 10.374], [6.599, 3.22, 8.122], [0.977, 0.293, 8.037], [2.572, 4.368, 8.255], [4.466, 5.907, 15.248], [0.032, 10.474, 9.34], [0.594, 6.302, 11.485], [7.321, 9.127, 10.654], [10.41, 6.859, 5.433], [5.767, 8.406, 12.494], [3.802, 6.824, 6.61], [8.072, 2.246, 10.257], [9.294, 2.764, 6.499], [8.05, 4.797, 9.976], [5.089, 1.95, 6.227], [5.786, 8.496, 10.902], [2.631, 4.058, 9.822], [7.906, 3.385, 9.1], [0.196, 3.367, 11.099], [3.947, 0.714, 8.128], [3.798, 0.716, 12.793], [9.305, 6.053, 7.65], [10.339, 1.184, 10.336], [6.349, 5.993, 7.605], [1.178, 7.631, 12.15], [4.136, 2.032, 11.849], [7.565, 9.588, 9.099], [6.233, 4.165, 5.668], [9.626, 5.895, 12.112], [6.339, 5.727, 5.998], [6.504, 0.295, 8.873], [4.94, 0.407, 9.362], [0.464, 9.091, 11.931], [2.498, 0.951, 5.983], [7.126, 8.416, 8.08], [6.422, 2.822, 6.535], [9.533, 4.225, 5.773], [8.522, 3.558, 12.233], [5.688, 7.193, 9.926], [2.675, 2.734, 11.955], [4.71, 9.542, 10.246], [5.906, 7.376, 8.31], [6.566, 0.749, 17.674], [3.241, 0.63, 17.887], [1.58, 1.632, 17.307], [8.44, 7.356, 22.721], [5.063, 8.537, 19.047], [1.436, 8.61, 21.137], [6.583, 4.581, 19.502], [1.439, 0.636, 21.331], [3.188, 10.022, 21.62], [4.938, 8.61, 21.139], [1.203, 3.041, 19.022], [-0.308, 6.206, 23.144], [3.188, 3.4, 23.092], [8.439, 5.884, 21.335], [-0.311, 8.646, 23.093], [4.937, 3.36, 21.135], [6.684, 3.398, 23.091], [6.688, 8.649, 23.096], [3.19, 0.959, 23.145], [-0.188, 4.107, 14.908], [3.121, 4.549, 19.517], [4.959, 9.857, 17.506], [3.189, 4.771, 21.62], [-0.311, 10.021, 21.623], [5.96, 6.356, 15.851], [7.504, 8.76, 14.577], [-0.311, 3.398, 23.09], [6.688, 0.959, 23.15], [1.439, 3.361, 21.135], [6.698, 9.855, 19.499], [-0.247, 4.507, 19.494], [3.189, 6.209, 23.148], [4.808, 4.653, 17.523], [8.438, 8.611, 21.139], [4.94, 0.635, 21.331], [6.785, 7.012, 14.002], [1.443, 4.235, 17.346], [4.938, 5.885, 21.332], [9.798, 1.842, 15.891], [6.688, 10.021, 21.625], [6.658, 7.422, 18.672], [1.44, 7.356, 22.719], [4.957, 3.293, 19.046], [3.217, 9.652, 14.619], [-0.173, 0.476, 17.301], [8.438, 0.634, 21.336], [3.497, 7.322, 18.837], [4.939, 2.106, 22.719], [9.09, 7.445, 17.496], [8.438, 2.107, 22.72], [4.938, 7.356, 22.721], [6.687, 6.21, 23.145], [3.217, 9.806, 19.508], [8.532, 3.5, 15.64], [7.183, 2.077, 16.378], [-0.311, 0.959, 23.146], [1.44, 2.108, 22.718], [1.151, 6.748, 18.186], [-0.221, 9.476, 19.294], [1.62, 8.442, 19.031], [6.687, 4.772, 21.62], [6.628, 2.053, 19.095], [-0.31, 4.772, 21.62], [3.142, 2.017, 19.3], [1.768, 9.547, 17.347], [4.714, 1.91, 17.247], [8.332, 8.663, 18.938], [1.441, 5.886, 21.329], [9.24, 8.143, 15.592], [3.185, 8.65, 23.09], [8.438, 3.36, 21.137], [2.882, 5.631, 17.843], [4.21, 4.326, 14.955], [7.108, 2.316, 12.982], [5.483, 3.162, 15.871], [8.395, 4.536, 17.327], [8.37, 3.33, 19.154], [10.29, 9.86, 15.538], [5.086, 9.896, 13.669], [0.472, 7.29, 15.125], [1.146, 2.939, 15.741], [1.743, 1.496, 14.484], [6.496, 0.58, 13.348], [9.992, 1.942, 18.755], [7.9, 9.954, 12.756], [2.051, 8.326, 15.627], [-0.225, 5.798, 14.121], [8.342, 10.12, 17.506], [5.403, 4.596, 13.224], [8.515, 6.361, 14.736], [10.316, 0.8, 14.15], [1.686, 5.202, 11.94], [3.258, 6.662, 16.034], [6.659, 5.658, 17.758], [10.089, 5.6, 17.818], [6.897, 3.753, 14.466]]}, "run_times": ["melt and quench of 2 cells with the learned potential PET-MAD, 64 runs (168 atoms): 2,048 to 5,435 s each on 4 vCPUs (AMD EPYC, Intel Xeon).", "r²SCAN relaxation, 128 runs (168 atoms): 111 to 1,016 s each on 16 vCPUs (AMD EPYC, Intel Xeon).", "HSE06 single point, 4 runs (168 atoms): 385 to 671 s each on 16 vCPUs (AMD EPYC, Intel Xeon)."]}